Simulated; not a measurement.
{"subject": "A step of wet etching: the In–O bond of In(OH)₂(H₂O)–OIn(OH)₂(H₂O), attacked in water by H₃PO₄, with 3 further water molecules", "context": "The cluster is a free molecule that stands for one site of In₂O₃, with no lattice to hold it. A metal starts with at most four neighbours here, fewer than it has in many solids, and so may react far more easily than its film. Its levels include its uptake of water, which is taken to be fast, so they aren't like for like with a nonmetal's. It can take up only the case's own few waters, which it shares with any second metal, so it may still have too few. The etchant is met in hot phosphoric acid. Clusters and etchants are crossed systematically, so this needn't be a workable etch, and one step's rate isn't a film's etch rate.", "cluster_smiles": "[OH][In]([OH])(<-[OH2])[O:2][In:1]([OH])([OH])<-[OH2]", "etchant_smiles": "[OH:3]P(O)(O)=O", "numbered_atoms": "1 is the centre, 2 leaves it, and 3 or an atom like it attacks. Protons on N, O, S and halogens are free to move, so the names are of the starting forms.", "total_charge": 0, "method": {"search": "A learned potential (OrbMol-v2), with a correction for the solvent that we fitted to DFT, searched at random for the complexes, intermediates and saddles, with protons passing directly or by way of the other molecules. It kept only paths on which the named etchant breaks the named bond, though a water may bind the centre too, and which leave the cluster's other bonds whole. So an attack by another of the molecules, on another bond or on a capping group may be faster. It also left out structures with a further bridge to a metal, which can be much lower. Most of that search ran on a quicker network that we taught to copy the potential, which then refined the lowest. A second search tried more of the waters on each metal, and other ways of sharing them and their protons, at the minima and saddles of the likelier paths, and a third did so again at those that then seemed to decide the barrier. DFT converged those that seemed clearly lower, and ωB97M-V chose among them. B3LYP-D4 binds each of a metal's ligands about 10 kJ/mol more weakly than ωB97M-V. That, and its liking for H₃O⁺, were then allowed for in choosing those forms, the paths and the side wells. All structures are closed shells, so no path by way of radicals, or of the solid's own electrons and holes, was searched.", "structures_and_vibrations": "B3LYP-D4 in PySCF, in a C-PCM continuum of water with SMD's radii (but at least 2 Å for metals), then converged the lowest candidates, followed each saddle downhill to both its ends by relaxations in short steps, and gave the vibrations, by differences of its forces. Its basis is def2-SVP on H to F, and def2-TZVP on heavier atoms without the main groups' f functions, with diffuse functions on N, chalcogens and halogens. Every structure, vibration and energy here is from DFT or beyond. ", "energies": "Final energies are single points by PySCF, in the def2-TZVPD basis with density fitting, in SMD's continuum of water at 25 °C, with SMD18's radii for Br and I and at least 2 Å for each metal. Elements past Kr have def2's scalar-relativistic core potentials, and there is no other relativity, no spin–orbit coupling and no counterpoise correction. The second continuum is C-PCM, with 1.2 times the van der Waals radii (1.32 Å for H, and at least 2.4 Å for metals) and no surface tensions. The values in a vacuum are on the same structures. There most ions with two or more negative charges don't bind their last electrons, which only the basis holds in. CCSD(T) is a composite estimate of its basis limit in a vacuum, with ωB97M-V's solvation energy added: Hartree–Fock in quadruple zeta, MP2's correlation extrapolated from triple and quadruple zeta (both by PySCF), and Psi4's DLPNO-CCSD(T) less its local MP2 in triple zeta, with its normal cut-offs, but for a tight one on pairs and looser ones on triples. The bases are jun-cc-pV(n+d)Z for H, B to F and Al to Cl, cc-pwCVnZ for the d block, and aug-cc-pwCVnZ less its highest diffuse shell for the heavier p block, with core potentials from Cu on. The d block's outer cores and the heavier p block's d shells are correlated, and other cores are frozen. On 14 small reactions of ours, the local approximation was 0.014 eV (0.6% of their mean size) from canonical CCSD(T) on average, and at most 0.04 eV (3%), and bound every complex a little too weakly.", "charges_and_bond_orders": "Charges, Wiberg's bond orders (both in intrinsic atomic orbitals) and frontier levels are ωB97M-V's in SMD. Atoms are numbered by their lines in that point's own structure, and angles are in degrees.", "free_energies": "A free energy adds to each method's energy the zero-point and thermal terms of a rigid rotor and harmonic oscillator, with Grimme's free-rotor entropy for soft modes, at 1 mol/L. Each state is the lowest arrangement that was found for it, with no symmetry number or entropy of conformers, so values are for one bond. Changes of conformer and of hydrogen bonds, the moves of protons away from an intermediate's centre or within the reactants' and products' complexes, and a metal's uptake of water are all taken to be fast.", "barriers_and_rates": "The barrier is the largest rise in free energy along the path, from the separate reactants, their complex, or any intermediate that is reached before that rise's top. B3LYP-D4, with estimated thermal terms, judges which minima off the path are so reached. But where such a minimum seemed deep enough to raise the barrier, and its way in lay within about 30 kJ/mol of that top, ωB97M-V at 25 °C settles it for all methods. Every method's barrier is along the path that is lowest by ωB97M-V, which needn't be its own lowest. Rates are Eyring's, with no tunnelling or recrossing. The continuum is that of pure water at 25 °C at every temperature, which is a rough stand-in for a hot or concentrated bath, and its own entropy is counted in the energy. Bringing molecules together costs a gas's entropy here, so a barrier from the separate reactants probably grows too fast with temperature, by roughly 15 kJ/mol in 100 K, and these rates give no reliable activation energy."}, "known_errors": "These calculations missed their check against measurements, in every method. On 31 measured rates of molecules in water, ωB97M-V's barriers are 13 kJ/mol (17%) off on average, which is over a hundredfold in rate. It orders 49 of 53 clearly different pairs of molecules' rates rightly, but its differences are about as far off as the measured ones are large. Against 19 etch rates of Si, Ge and their compounds, each taken as one site's barrier, it's 27 kJ/mol (30%) off, and orders only 16 of 21 clear pairs rightly, so it doesn't predict selectivities. Its 22 activation energies are 30 kJ/mol (51%) too low on average. No molecule tested an oxidation, fluoride's attack on Si, or any bond of Si or Ge but Si–O, and nothing tested HfO₂, ZrO₂, a low-k film or any III–V compound but AlN. For metals, ωB97M-V's barriers are 15 kJ/mol (29%) too low on average for eight exchanges on dissolved Al and Ga. Against nine etch rates of metals' oxides they are 44 (54%) too low, and order only 8 of 14 clear pairs rightly. In our own tests, three new searches in place of the one, with an earlier and less thorough way of following them up, moved 102 barriers by 4 kJ/mol (6%) on average, 13 of them by over 10, and by at most 26. Converging and vibrating the structures again in a triple-zeta basis on every atom moved 21 smaller cases' barriers by 1.2 kJ/mol (1.4%) on average, and by at most 4. The forces leave out the grid's response. Adding it, on a finer grid, moved 34 structures' free energies by 0.3 kJ/mol on average (0.4% of a typical barrier), and by at most 3.", "separate_reactants": {"about": "The zero of every level is the cluster alone at 1 mol/L, and the etchant together with its waters at 1 mol/L, each in the continuum. The cluster's form has OH(In) and OH(In)(In) in place of the named form's O(In)(In) and OH₂(In), since none was found that is clearly lower by ωB97M-V. Its metal has taken up no more water there, so the other levels include any that it then binds.", "cluster": {"centre": "In6", "centre's_charge": 1.66, "centre's_neighbours": [{"atoms": "In6–O5", "group": "OH(In), which leaves", "length_ang": 2.16, "bond_order": 0.38, "charge": -0.91, "hydrogen_bonds_accepted": 0}, {"atoms": "In6–O7", "group": "OH", "length_ang": 2.063, "bond_order": 0.56, "charge": -0.96, "hydrogen_bonds_accepted": 1, "angle_from_the_leaving_atom": 94}, {"atoms": "In6–O8", "group": "OH", "length_ang": 2.091, "bond_order": 0.5, "charge": -0.92, "hydrogen_bonds_accepted": 1, "angle_from_the_leaving_atom": 99}, {"atoms": "In6–O9", "group": "OH", "length_ang": 2.041, "bond_order": 0.64, "charge": -0.98, "hydrogen_bonds_accepted": 0, "angle_from_the_leaving_atom": 112}], "highest_filled_eV": -10.6, "lowest_empty_eV": -0.136}, "etchant_with_its_waters": {"molecules": "H₃PO₄ + 3 H₂O", "highest_filled_eV": -11.023, "imaginary_modes_counted_as_real_per_cm": ["14i"]}}, "mechanism": "binding first: the metal takes a new group, beside its waters or in place of one, and the bond breaks afterwards", "lowest_path_found": [{"point": "the reactants' complex", "molecules": "In₂H₁₅O₁₀⁺ + H₂PO₄⁻", "free_energy_at_25_C_kJ_per_mol": {"ωB97M-V": -96.0, "PBE0-D3(BJ)": -87.5, "r²SCAN-D4": -107.2, "LC-ωPBE-D3(BJ)": -93.4, "ωB97M-V in C-PCM": -103.5}, "energy_without_thermal_terms_by_ωB97M-V_kJ_per_mol": -174.4, "centre": "In6", "centre's_charge": 1.61, "centre's_neighbours": [{"atoms": "In6–O5", "group": "OH(In), which leaves", "length_ang": 2.16, "bond_order": 0.38, "charge": -0.91, "hydrogen_bonds_accepted": 0}, {"atoms": "In6–O7", "group": "OH", "length_ang": 2.11, "bond_order": 0.43, "charge": -0.87, "hydrogen_bonds_accepted": 2, "angle_from_the_leaving_atom": 91}, {"atoms": "In6–O8", "group": "OH", "length_ang": 2.081, "bond_order": 0.52, "charge": -0.91, "hydrogen_bonds_accepted": 1, "angle_from_the_leaving_atom": 90}, {"atoms": "In6–O9", "group": "OH₂", "length_ang": 2.345, "bond_order": 0.24, "charge": -0.71, "hydrogen_bonds_accepted": 0, "angle_from_the_leaving_atom": 179}, {"atoms": "In6–O15", "group": "OH", "length_ang": 2.079, "bond_order": 0.52, "charge": -0.92, "hydrogen_bonds_accepted": 1, "angle_from_the_leaving_atom": 92}], "imaginary_modes_counted_as_real_per_cm": ["60i", "29i"]}, {"point": "saddle 1", "what": "Between the two ends of its descents, In6–O12 forms.", "unstable_mode_per_cm": "70i", "that_mode_mostly_changes": ["In6–O12"], "free_energy_at_25_C_kJ_per_mol": {"ωB97M-V": -85.5, "PBE0-D3(BJ)": -73.4, "r²SCAN-D4": -98.1, "LC-ωPBE-D3(BJ)": -82.2, "ωB97M-V in C-PCM": -96.6}, "energy_without_thermal_terms_by_ωB97M-V_kJ_per_mol": -164.5, "centre": "In6", "centre's_charge": 1.59, "centre's_neighbours": [{"atoms": "In6–O5", "group": "OH(In), which leaves", "length_ang": 2.141, "bond_order": 0.39, "charge": -0.89, "hydrogen_bonds_accepted": 0}, {"atoms": "In6–O1", "group": "OH", "length_ang": 2.069, "bond_order": 0.58, "charge": -1.0, "hydrogen_bonds_accepted": 0, "angle_from_the_leaving_atom": 111}, {"atoms": "In6–O8", "group": "OH", "length_ang": 2.109, "bond_order": 0.48, "charge": -0.91, "hydrogen_bonds_accepted": 1, "angle_from_the_leaving_atom": 94}, {"atoms": "In6–O12", "group": "O(P)", "length_ang": 2.845, "bond_order": 0.1, "charge": -1.01, "hydrogen_bonds_accepted": 2, "angle_from_the_leaving_atom": 79}, {"atoms": "In6–O15", "group": "OH₂", "length_ang": 2.243, "bond_order": 0.31, "charge": -0.75, "hydrogen_bonds_accepted": 0, "angle_from_the_leaving_atom": 88}, {"atoms": "In6–O16", "group": "OH₂", "length_ang": 2.261, "bond_order": 0.28, "charge": -0.74, "hydrogen_bonds_accepted": 0, "angle_from_the_leaving_atom": 138}]}, {"point": "intermediate 1", "what": "an intermediate with the bond whole, and a new group other than water on the metal", "molecules": "In₂H₁₅PO₁₃ + H₂O", "free_energy_at_25_C_kJ_per_mol": {"ωB97M-V": -126.2, "PBE0-D3(BJ)": -115.3, "r²SCAN-D4": -136.4, "LC-ωPBE-D3(BJ)": -124.1, "ωB97M-V in C-PCM": -142.1}, "energy_without_thermal_terms_by_ωB97M-V_kJ_per_mol": -206.9, "centre": "In6", "centre's_charge": 1.59, "centre's_neighbours": [{"atoms": "In6–O5", "group": "OH(In), which leaves", "length_ang": 2.168, "bond_order": 0.37, "charge": -0.9, "hydrogen_bonds_accepted": 0}, {"atoms": "In6–O4", "group": "OH₂", "length_ang": 2.266, "bond_order": 0.29, "charge": -0.74, "hydrogen_bonds_accepted": 0, "angle_from_the_leaving_atom": 84}, {"atoms": "In6–O7", "group": "OH", "length_ang": 2.099, "bond_order": 0.49, "charge": -0.93, "hydrogen_bonds_accepted": 1, "angle_from_the_leaving_atom": 89}, {"atoms": "In6–O8", "group": "OH₂", "length_ang": 2.229, "bond_order": 0.31, "charge": -0.73, "hydrogen_bonds_accepted": 0, "angle_from_the_leaving_atom": 171}, {"atoms": "In6–O14", "group": "O(P)", "length_ang": 2.128, "bond_order": 0.41, "charge": -1.04, "hydrogen_bonds_accepted": 0, "angle_from_the_leaving_atom": 96}, {"atoms": "In6–O15", "group": "OH₂", "length_ang": 2.289, "bond_order": 0.26, "charge": -0.71, "hydrogen_bonds_accepted": 0, "angle_from_the_leaving_atom": 90}], "imaginary_modes_counted_as_real_per_cm": ["18i"]}, {"point": "saddle 2", "what": "Between the two ends of its descents, In6–O14 forms and H20 moves from O14 to O4.", "unstable_mode_per_cm": "545i", "that_mode_mostly_changes": ["O4–H20", "O14–H20"], "free_energy_at_25_C_kJ_per_mol": {"ωB97M-V": -105.9, "PBE0-D3(BJ)": -92.6, "r²SCAN-D4": -121.6, "LC-ωPBE-D3(BJ)": -103.6, "ωB97M-V in C-PCM": -108.7}, "energy_without_thermal_terms_by_ωB97M-V_kJ_per_mol": -173.2, "centre": "In6", "centre's_charge": 1.54, "centre's_neighbours": [{"atoms": "In6–O5", "group": "OH(In), which leaves", "length_ang": 2.205, "bond_order": 0.34, "charge": -0.9, "hydrogen_bonds_accepted": 0}, {"atoms": "In6–O7", "group": "OH", "length_ang": 2.126, "bond_order": 0.44, "charge": -0.91, "hydrogen_bonds_accepted": 1, "angle_from_the_leaving_atom": 88}, {"atoms": "In6–O8", "group": "OH₂", "length_ang": 2.275, "bond_order": 0.28, "charge": -0.74, "hydrogen_bonds_accepted": 0, "angle_from_the_leaving_atom": 174}, {"atoms": "In6–O9", "group": "OH", "length_ang": 2.087, "bond_order": 0.55, "charge": -1.02, "hydrogen_bonds_accepted": 0, "angle_from_the_leaving_atom": 97}, {"atoms": "In6–O12", "group": "O(P)", "length_ang": 2.195, "bond_order": 0.36, "charge": -1.07, "hydrogen_bonds_accepted": 0, "angle_from_the_leaving_atom": 88}, {"atoms": "In6–O14", "group": "OH(P)", "length_ang": 2.4, "bond_order": 0.21, "charge": -0.94, "hydrogen_bonds_accepted": 0, "angle_from_the_leaving_atom": 89}], "other_changing_bonds": [{"atoms": "O4–H20", "length_ang": 1.246, "bond_order": 0.38}, {"atoms": "O14–H20", "length_ang": 1.166, "bond_order": 0.45}]}, {"point": "intermediate 2", "what": "an intermediate with the bond whole, and a new group other than water on the metal", "molecules": "In₂H₁₅PO₁₃ + H₂O", "free_energy_at_25_C_kJ_per_mol": {"ωB97M-V": -119.0, "PBE0-D3(BJ)": -102.3, "r²SCAN-D4": -129.1, "LC-ωPBE-D3(BJ)": -113.6, "ωB97M-V in C-PCM": -128.1}, "energy_without_thermal_terms_by_ωB97M-V_kJ_per_mol": -198.2, "centre": "In6", "centre's_charge": 1.57, "centre's_neighbours": [{"atoms": "In6–O5", "group": "OH(In), which leaves", "length_ang": 2.174, "bond_order": 0.36, "charge": -0.89, "hydrogen_bonds_accepted": 0}, {"atoms": "In6–O7", "group": "OH", "length_ang": 2.093, "bond_order": 0.5, "charge": -0.92, "hydrogen_bonds_accepted": 1, "angle_from_the_leaving_atom": 89}, {"atoms": "In6–O8", "group": "OH₂", "length_ang": 2.243, "bond_order": 0.31, "charge": -0.73, "hydrogen_bonds_accepted": 0, "angle_from_the_leaving_atom": 170}, {"atoms": "In6–O12", "group": "O(P)", "length_ang": 2.184, "bond_order": 0.38, "charge": -1.08, "hydrogen_bonds_accepted": 0, "angle_from_the_leaving_atom": 89}, {"atoms": "In6–O14", "group": "O(P)", "length_ang": 2.236, "bond_order": 0.32, "charge": -1.03, "hydrogen_bonds_accepted": 1, "angle_from_the_leaving_atom": 96}, {"atoms": "In6–O15", "group": "OH₂", "length_ang": 2.273, "bond_order": 0.27, "charge": -0.71, "hydrogen_bonds_accepted": 0, "angle_from_the_leaving_atom": 87}], "imaginary_modes_counted_as_real_per_cm": ["30i"]}, {"point": "saddle 3", "what": "Between the two ends of its descents, In6–O5 breaks.", "unstable_mode_per_cm": "80i", "that_mode_mostly_changes": ["O5–In6"], "free_energy_at_25_C_kJ_per_mol": {"ωB97M-V": -80.2, "PBE0-D3(BJ)": -68.9, "r²SCAN-D4": -92.2, "LC-ωPBE-D3(BJ)": -74.7, "ωB97M-V in C-PCM": -102.3}, "energy_without_thermal_terms_by_ωB97M-V_kJ_per_mol": -161.8, "centre": "In6", "centre's_charge": 1.59, "centre's_neighbours": [{"atoms": "In6–O5", "group": "OH(In), which leaves", "length_ang": 3.042, "bond_order": 0.06, "charge": -0.9, "hydrogen_bonds_accepted": 1}, {"atoms": "In6–O7", "group": "OH", "length_ang": 2.08, "bond_order": 0.52, "charge": -0.91, "hydrogen_bonds_accepted": 1, "angle_from_the_leaving_atom": 84}, {"atoms": "In6–O8", "group": "OH", "length_ang": 2.065, "bond_order": 0.56, "charge": -0.93, "hydrogen_bonds_accepted": 1, "angle_from_the_leaving_atom": 156}, {"atoms": "In6–O9", "group": "OH₂", "length_ang": 2.217, "bond_order": 0.31, "charge": -0.76, "hydrogen_bonds_accepted": 0, "angle_from_the_leaving_atom": 54}, {"atoms": "In6–O12", "group": "O(P)", "length_ang": 2.223, "bond_order": 0.34, "charge": -1.05, "hydrogen_bonds_accepted": 0, "angle_from_the_leaving_atom": 69}, {"atoms": "In6–O14", "group": "O(P)", "length_ang": 2.249, "bond_order": 0.3, "charge": -1.02, "hydrogen_bonds_accepted": 1, "angle_from_the_leaving_atom": 83}]}, {"point": "the products' complex", "molecules": "InH₁₀PO₉ + InH₇O₅", "free_energy_at_25_C_kJ_per_mol": {"ωB97M-V": -92.6, "PBE0-D3(BJ)": -79.9, "r²SCAN-D4": -102.0, "LC-ωPBE-D3(BJ)": -89.2, "ωB97M-V in C-PCM": -100.3}, "energy_without_thermal_terms_by_ωB97M-V_kJ_per_mol": -170.7, "centre": "In6", "centre's_charge": 1.58, "centre's_neighbours": [{"atoms": "In6–O5", "group": "OH(In), which leaves", "length_ang": 3.958, "bond_order": 0, "charge": -0.91, "hydrogen_bonds_accepted": 1}, {"atoms": "In6–O1", "group": "OH₂", "length_ang": 2.283, "bond_order": 0.29, "charge": -0.74, "hydrogen_bonds_accepted": 0}, {"atoms": "In6–O7", "group": "OH₂", "length_ang": 2.248, "bond_order": 0.3, "charge": -0.74, "hydrogen_bonds_accepted": 0}, {"atoms": "In6–O8", "group": "OH", "length_ang": 2.061, "bond_order": 0.59, "charge": -1.0, "hydrogen_bonds_accepted": 0}, {"atoms": "In6–O12", "group": "O(P)", "length_ang": 2.104, "bond_order": 0.43, "charge": -1.03, "hydrogen_bonds_accepted": 0}, {"atoms": "In6–O16", "group": "OH₂", "length_ang": 2.233, "bond_order": 0.3, "charge": -0.74, "hydrogen_bonds_accepted": 1}, {"atoms": "In6–O17", "group": "OH₂", "length_ang": 2.313, "bond_order": 0.25, "charge": -0.71, "hydrogen_bonds_accepted": 0}]}], "barrier": {"at_25_C_kJ_per_mol": {"ωB97M-V": 46.1, "PBE0-D3(BJ)": 46.3, "r²SCAN-D4": 44.3, "LC-ωPBE-D3(BJ)": 49.5, "ωB97M-V in C-PCM": 41.7}, "range_over_the_methods_kJ_per_mol": 7.8, "that_range_as_percent_of_ωB97M-V's_barrier": 17, "by_ωB97M-V_it_runs": "from intermediate 1 to saddle 3", "its_parts_by_ωB97M-V_kJ_per_mol": {"energy_in_a_vacuum": -2.3, "the_continuum": 47.4, "zero_point_energy": -1.7, "thermal_enthalpy": -1.3, "minus_T_times_entropy": 4.0}, "the_same_rise_by_the_structures'_B3LYP-D4_kJ_per_mol": 52.9}, "rates": [{"celsius": 25, "barrier_by_ωB97M-V_kJ_per_mol": 46.1, "log10_of_the_rate_per_second_with_1_mol_per_L_of_etchant": {"ωB97M-V": 4.7, "PBE0-D3(BJ)": 4.7, "r²SCAN-D4": 5.0, "LC-ωPBE-D3(BJ)": 4.1, "ωB97M-V in C-PCM": 5.5}}, {"celsius": 80, "barrier_by_ωB97M-V_kJ_per_mol": 46.6, "log10_of_the_rate_per_second_with_1_mol_per_L_of_etchant": {"ωB97M-V": 6.0, "PBE0-D3(BJ)": 5.9, "r²SCAN-D4": 6.2, "LC-ωPBE-D3(BJ)": 5.5, "ωB97M-V in C-PCM": 6.8}}, {"celsius": 160, "barrier_by_ωB97M-V_kJ_per_mol": 47.4, "log10_of_the_rate_per_second_with_1_mol_per_L_of_etchant": {"ωB97M-V": 7.2, "PBE0-D3(BJ)": 7.2, "r²SCAN-D4": 7.5, "LC-ωPBE-D3(BJ)": 6.8, "ωB97M-V in C-PCM": 8.0}}], "another_path": {"mechanism": "binding first: the metal takes a new group, beside its waters or in place of one, and the bond breaks afterwards", "points": ["the reactants' complex", "saddle 1", "intermediate 1", {"point": "saddle 4", "what": "Between the two ends of its descents, In6–O5 breaks.", "unstable_mode_per_cm": "92i", "that_mode_mostly_changes": ["O5–In6"], "free_energy_at_25_C_kJ_per_mol": {"ωB97M-V": -78.7, "PBE0-D3(BJ)": -60.5, "r²SCAN-D4": -88.1, "LC-ωPBE-D3(BJ)": -69.4, "ωB97M-V in C-PCM": -98.8}, "energy_without_thermal_terms_by_ωB97M-V_kJ_per_mol": -167.2, "centre": "In6", "centre's_charge": 1.57, "centre's_neighbours": [{"atoms": "In6–O5", "group": "OH(In), which leaves", "length_ang": 2.693, "bond_order": 0.14, "charge": -0.9, "hydrogen_bonds_accepted": 1}, {"atoms": "In6–O4", "group": "OH₂", "length_ang": 2.355, "bond_order": 0.24, "charge": -0.74, "hydrogen_bonds_accepted": 0, "angle_from_the_leaving_atom": 120}, {"atoms": "In6–O7", "group": "OH", "length_ang": 2.094, "bond_order": 0.47, "charge": -0.89, "hydrogen_bonds_accepted": 2, "angle_from_the_leaving_atom": 78}, {"atoms": "In6–O8", "group": "OH", "length_ang": 2.068, "bond_order": 0.59, "charge": -1.0, "hydrogen_bonds_accepted": 0, "angle_from_the_leaving_atom": 151}, {"atoms": "In6–O9", "group": "OH₂", "length_ang": 2.291, "bond_order": 0.27, "charge": -0.74, "hydrogen_bonds_accepted": 0, "angle_from_the_leaving_atom": 60}, {"atoms": "In6–O12", "group": "O(P)", "length_ang": 2.115, "bond_order": 0.44, "charge": -1.03, "hydrogen_bonds_accepted": 0, "angle_from_the_leaving_atom": 75}]}, "the products' complex"], "barrier_at_25_C_kJ_per_mol": {"ωB97M-V": 47.5, "PBE0-D3(BJ)": 54.7, "r²SCAN-D4": 48.3, "LC-ωPBE-D3(BJ)": 54.7, "ωB97M-V in C-PCM": 43.2}}, "net_reaction": {"about": "That bond's reaction with the neutral reagent, between separate molecules in the continuum with no explicit water, each at 1 mol/L but for water, which is pure. The form of [OH][In]([OH])(<-[OH2])[O][In]([OH])([OH])<-[OH2] that is used has OH(In) and OH(In)(In) in place of the named form's O(In)(In) and OH₂(In), since none was found that is clearly lower by ωB97M-V. Against eight measured equilibria, ωB97M-V's net reactions are 28 kJ/mol (109%) too favourable for the four in which HF replaces a borate's OH, and 6 (47%) off on average for the rest.", "smiles": "O=P(O)(O)O + [OH][In]([OH])(<-[OH2])[O][In]([OH])([OH])<-[OH2] >> O=P(O)(O)[O][In]([OH])([OH])<-[OH2] + [OH][In]([OH])([OH])<-[OH2]", "free_energy_at_25_C_kJ_per_mol": {"ωB97M-V": -13.1, "PBE0-D3(BJ)": -11.2, "r²SCAN-D4": -7.9, "LC-ωPBE-D3(BJ)": -13.2, "CCSD(T)": -13.7, "ωB97M-V in C-PCM": 2.3}, "energy_without_thermal_terms_by_ωB97M-V_kJ_per_mol": -5.1}, "other_saddles_or_held_points": {"about": "These are the structures' own B3LYP-D4 energies, with no thermal terms, above the reactants' complex. None is on the paths above.", "list": [{"between": ["intermediate 1", "an intermediate with the bond whole, and a new group other than water on the metal"], "is_a_saddle": true, "energy_kJ_per_mol": 10.7, "changing_bonds_ang": ["O–H 1.35", "O–H 1.10"]}, {"between": ["the reactants' complex", "an intermediate with the bond whole, and a new group other than water on the metal"], "is_a_saddle": true, "energy_kJ_per_mol": 19.7, "changing_bonds_ang": ["In–O 2.88"]}]}, "starts_in_the_search": 11018, "series": ["M(OH)₂(H₂O)–OM(OH)₂(H₂O), in which what changes is the element M", "In(OH)₂(H₂O) bound to a metal through O, in which what changes is the group that leaves", "In(OH)₂(H₂O)–OIn(OH)₂(H₂O) with each etchant"], "structures_ang": {"the separate cluster": ["O 0.322 1.838 3.271", "In 0.537 1.237 1.348", "O 1.541 2.060 -0.217", "O 1.267 -0.824 1.585", "O -1.245 0.577 0.370", "In -0.916 -0.709 -1.333", "O 0.227 0.681 -2.341", "O 0.391 -2.078 -0.445", "O -2.656 -1.521 -2.023", "H 0.375 2.805 3.319", "H 1.168 1.620 -1.017", "H 0.954 -1.406 0.780", "H 2.234 -0.898 1.639", "H 0.788 0.245 -3.000", "H -0.058 -2.907 -0.220", "H -1.901 0.219 0.989", "H -3.028 -0.939 -2.705"], "the reactants' complex": ["O 2.061 -0.555 2.257", "In 1.942 -0.979 0.057", "O 3.345 -2.485 0.221", "O 3.628 0.502 -0.518", "O 0.702 0.730 -0.110", "In -1.038 1.042 1.130", "O -1.837 -0.811 0.514", "O 0.176 1.088 2.820", "O -2.948 1.333 2.459", "O -0.144 0.575 -2.686", "P -1.639 0.411 -2.931", "O -2.177 -0.827 -2.073", "O -2.388 1.699 -2.365", "O -2.071 0.197 -4.346", "O -1.686 2.621 -0.056", "O 1.562 -1.314 -2.161", "O 0.227 -2.340 0.584", "H 1.335 0.109 2.555", "H 3.757 -2.637 -0.642", "H 3.403 1.429 -0.333", "H 4.473 0.340 -0.067", "H -2.643 -1.065 0.988", "H -0.329 0.899 3.625", "H 2.913 -0.182 2.534", "H -3.013 0.679 3.176", "H 0.395 0.797 -1.049", "H 1.219 -2.201 -2.353", "H -2.967 2.198 2.902", "H -2.090 2.047 -1.448", "H -2.465 3.049 0.330", "H 0.857 -0.658 -2.472", "H -2.037 -0.788 -1.069", "H -0.652 -1.824 0.567", "H 0.132 -3.076 -0.040"], "saddle 1": ["O 0.095 3.440 2.046", "In 1.904 -0.862 -0.398", "O 3.206 -2.467 -0.475", "O 0.245 -2.012 0.579", "O 0.817 0.981 -0.303", "In -0.493 1.615 1.267", "O 3.473 0.440 -1.486", "O 0.445 0.416 2.726", "O 2.615 -0.273 1.628", "O -1.614 -1.479 -2.126", "P -2.485 -0.669 -1.180", "O -1.897 -0.639 0.248", "O -2.850 0.722 -1.669", "O -3.927 -1.422 -1.081", "O -1.791 2.572 -0.291", "O -2.528 1.049 2.073", "O 0.920 -1.253 -2.373", "H 4.386 0.131 -1.364", "H 3.107 -2.917 -1.328", "H -0.638 -1.515 0.462", "H 0.124 -2.886 0.177", "H 3.469 1.370 -1.202", "H -0.068 -0.390 2.886", "H 1.757 -0.014 2.163", "H 3.035 -1.007 2.102", "H 0.427 1.186 -1.167", "H -2.487 0.719 2.986", "H -3.849 -2.358 -0.832", "H -2.234 1.855 -0.884", "H -1.266 3.131 -0.886", "H -2.590 0.245 1.477", "H -0.101 -1.309 -2.279", "H -0.306 4.159 1.535", "H 1.098 -0.560 -3.029"], "intermediate 1": ["O 2.122 -0.179 -2.624", "In 0.167 0.527 -2.675", "O -0.494 1.067 -4.543", "O -1.790 -1.188 1.104", "O -1.297 0.689 -1.139", "In -0.650 0.763 0.929", "O 0.140 2.674 0.572", "O -0.292 0.692 3.128", "O -0.458 -1.671 -2.637", "O 2.508 -1.900 -0.758", "P 1.381 -1.826 0.368", "O 0.082 -2.433 -0.201", "O 1.902 -2.564 1.582", "O 1.163 -0.316 0.653", "O -2.661 1.671 1.542", "O 0.964 -1.496 3.841", "O 0.866 2.534 -1.888", "H 2.367 -1.217 -1.513", "H -2.808 2.549 1.149", "H -1.167 -1.824 0.619", "H -1.847 -1.508 2.019", "H 0.877 2.863 1.172", "H 0.189 -0.150 3.422", "H 0.058 -2.216 -3.252", "H -0.254 -2.025 -1.707", "H -1.983 0.015 -1.261", "H 1.350 -1.911 3.014", "H 2.739 0.558 -2.501", "H -3.426 1.134 1.273", "H -1.432 1.308 -4.496", "H -1.103 0.750 3.658", "H 1.723 -1.296 4.409", "H 0.605 2.649 -0.896", "H 0.459 3.275 -2.364"], "saddle 2": ["O 1.913 -2.030 -0.975", "In 0.437 -0.679 -1.933", "O 1.712 -0.487 -3.783", "O 1.552 0.948 -1.115", "O -0.997 -1.196 -0.447", "In -1.494 0.254 1.138", "O -1.893 1.665 -0.402", "O -1.804 1.836 2.742", "O -3.350 -0.548 1.656", "O 2.152 -1.220 1.427", "P 1.238 -0.247 2.167", "O -0.164 -0.861 2.483", "O 1.882 0.343 3.409", "O 0.804 0.945 1.173", "O 0.143 2.002 4.530", "O -0.428 -2.323 -3.210", "O -1.019 0.833 -2.601", "H 1.630 -2.958 -0.959", "H -1.763 0.459 -3.101", "H 1.232 0.962 0.089", "H 2.505 0.783 -1.164", "H -1.508 2.530 -0.196", "H -1.056 1.930 3.410", "H -3.512 -1.333 1.111", "H 1.260 -0.670 -4.625", "H -0.740 -2.031 -0.026", "H -1.076 -2.861 -2.724", "H 1.994 -1.729 0.015", "H 0.539 2.886 4.555", "H 0.852 1.402 4.148", "H -1.933 2.720 2.361", "H 0.220 -2.951 -3.575", "H -1.425 1.226 -1.702", "H 2.098 0.401 -3.877"], "intermediate 2": ["O 0.409 -1.837 -2.468", "In -0.166 0.330 -2.436", "O 0.461 0.850 -4.334", "O 1.845 0.640 -1.482", "O -1.306 -0.203 -0.713", "In -0.564 0.219 1.286", "O -0.607 2.263 0.837", "O -0.163 0.529 3.472", "O -2.176 -0.047 -3.511", "O 1.498 -2.627 -0.293", "P 1.333 -1.902 1.044", "O -0.168 -1.916 1.528", "O 2.261 -2.441 2.125", "O 1.557 -0.337 0.849", "O -2.713 0.002 1.992", "O 1.732 -1.075 4.339", "O -0.704 2.400 -1.727", "H 0.846 -2.142 -1.582", "H 1.414 1.024 -4.316", "H 2.053 1.582 -1.375", "H 1.811 0.244 -0.537", "H 0.147 2.724 1.236", "H 0.109 1.438 3.678", "H -2.954 0.119 -2.953", "H -2.305 0.489 -4.311", "H -1.544 -1.142 -0.759", "H 1.962 -1.638 3.537", "H 1.046 -2.039 -3.171", "H -3.363 0.139 1.281", "H -2.965 0.616 2.702", "H 0.568 -0.076 3.827", "H 1.386 -1.694 4.999", "H -0.107 3.086 -2.065", "H -0.632 2.424 -0.699"], "saddle 3": ["O 1.403 -2.357 -1.374", "In 0.509 -0.466 -2.288", "O 1.929 -0.229 -3.767", "O 1.944 0.639 -0.924", "O -1.130 -0.838 -1.050", "In -1.097 1.099 1.294", "O -0.739 2.520 -0.183", "O -1.645 1.850 3.139", "O -2.885 0.512 0.123", "O 1.305 -2.157 1.249", "P 0.663 -1.033 2.013", "O -0.887 -0.998 2.000", "O 1.157 -1.154 3.523", "O 1.031 0.400 1.497", "O -0.807 -1.545 -3.893", "O -0.015 0.741 4.945", "O -0.512 1.521 -2.542", "H 1.385 -2.285 -0.366", "H 1.635 -0.646 -4.591", "H 1.657 0.547 0.038", "H 2.836 0.261 -0.973", "H 0.081 2.999 0.014", "H -1.667 2.819 3.124", "H -2.340 -0.112 -0.490", "H -3.510 -0.046 0.614", "H -0.978 -1.604 -0.477", "H 0.745 -0.444 4.110", "H 2.333 -2.484 -1.619", "H -0.320 -2.126 -4.503", "H -1.484 -2.108 -3.480", "H -0.613 1.215 4.295", "H 0.620 1.409 5.242", "H -0.003 2.142 -3.087", "H -0.601 1.956 -1.614"], "the products' complex": ["O 0.152 0.916 3.377", "In 0.372 -0.333 -2.510", "O 0.569 -0.245 -4.557", "O 1.066 1.375 -1.509", "O -0.863 -1.814 -1.714", "In -1.144 0.364 1.580", "O -0.660 2.136 0.285", "O -2.845 1.206 2.381", "O 2.278 -1.475 -2.105", "O 2.254 -0.462 2.662", "P 2.040 -0.517 1.160", "O 0.532 -0.636 0.792", "O 2.516 0.915 0.597", "O 2.807 -1.607 0.428", "O -1.688 0.779 -2.697", "O -2.301 -0.426 -0.159", "O -1.525 -1.639 2.673", "H 0.360 1.863 3.428", "H 1.435 -0.597 -4.811", "H 1.340 2.055 -2.143", "H 0.014 1.901 -0.438", "H -0.284 2.882 0.778", "H -2.689 1.416 3.314", "H 2.250 -2.375 -2.466", "H 2.503 -1.569 -1.112", "H -0.321 -2.457 -1.231", "H 2.054 1.137 -0.272", "H 1.034 0.436 3.234", "H -1.583 1.737 -2.818", "H -2.155 0.672 -1.843", "H -1.758 -1.097 -0.733", "H -3.144 -0.846 0.074", "H -0.709 -2.154 2.793", "H -1.905 -1.541 3.562"], "saddle 4": ["O -0.578 -2.484 -2.958", "In 0.454 -0.677 -1.951", "O 1.464 -0.470 -3.738", "O 0.396 2.473 2.094", "O -0.791 -0.999 -0.294", "In -1.325 1.022 1.403", "O -1.167 2.024 -0.429", "O -2.543 1.945 2.797", "O -3.029 -0.332 0.689", "O 1.476 -2.032 1.506", "P 1.336 -0.714 2.235", "O -0.148 -0.341 2.510", "O 1.978 -0.995 3.693", "O 2.064 0.460 1.589", "O 2.015 -2.022 -1.020", "O -1.290 0.642 -2.596", "O 1.355 1.136 -0.920", "H -1.041 -3.058 -2.325", "H 2.153 0.204 -3.638", "H 1.191 1.891 1.940", "H 0.496 3.225 1.489", "H -1.449 2.947 -0.345", "H -3.445 1.602 2.712", "H -2.368 -0.869 0.156", "H -3.381 -0.919 1.378", "H -0.367 -1.635 0.305", "H 1.935 -0.228 4.289", "H 0.031 -3.068 -3.441", "H 1.884 -2.035 -0.013", "H 2.922 -1.719 -1.181", "H -1.380 1.282 -1.813", "H -1.079 1.184 -3.373", "H 1.675 0.865 -0.012", "H 0.554 1.696 -0.740"]}, "run_times": ["search by a learned potential (OrbMol-v2) plus a model of solvation (34 atoms): 867 s on 32 vCPUs (Intel Xeon).", "convergence of saddles, with the descents to their ends, by B3LYP-D4 in C-PCM water, in PySCF, 10 runs (34 atoms): 991 to 1,984 s each on 16 vCPUs (AMD EPYC, Intel Xeon).", "relaxation of the lowest candidates by B3LYP-D4 in C-PCM water, in PySCF, 11 runs (34 atoms): 371 to 1,687 s each on 16 vCPUs (AMD EPYC, Intel Xeon).", "search by a learned potential (OrbMol-v2) plus a model of solvation, 9 runs (15 to 34 atoms): 74 to 3,360 s each on 16 vCPUs (AMD EPYC, Intel Xeon).", "vibrations by B3LYP-D4 in C-PCM water, in PySCF, 20 runs (34 atoms): 830 to 1,568 s each on 32 vCPUs (AMD EPYC, Intel Xeon).", "def2-TZVPD single points in PySCF, in four functionals in SMD water, and in ωB97M-V also in C-PCM and a vacuum, 18 runs (34 atoms): 792 to 1,384 s each on 16 vCPUs (AMD EPYC, Intel Xeon).", "relaxation of the lowest candidates by B3LYP-D4 in C-PCM water, in PySCF, 3 runs (15 to 17 atoms): 216 to 218 s each on 8 vCPUs (AMD EPYC, Intel Xeon).", "vibrations by B3LYP-D4 in C-PCM water, in PySCF, 5 runs (15 to 17 atoms): 212 to 355 s each on 16 vCPUs (AMD EPYC).", "def2-TZVPD single points in PySCF, in four functionals in SMD water, and in ωB97M-V also in C-PCM and a vacuum, 7 runs (8 to 17 atoms): 117 to 475 s each on 4 vCPUs (AMD EPYC, Intel Xeon).", "relaxation of the lowest candidates by B3LYP-D4 in C-PCM water, in PySCF, 4 runs (8 to 17 atoms): 66 to 276 s each on 4 vCPUs (AMD EPYC, Intel Xeon).", "search by a learned potential (OrbMol-v2) plus a model of solvation, 2 runs (8 to 10 atoms): 161 to 211 s each on 4 vCPUs (AMD EPYC).", "vibrations by B3LYP-D4 in C-PCM water, in PySCF, 2 runs (8 to 10 atoms): 79 to 196 s each on 4 vCPUs (AMD EPYC)."]}